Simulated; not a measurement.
{"material": "amorphous SiO₂/largely crystalline HfO₂ with an oxide layer of V", "family": "dipole layers between amorphous silica and largely crystalline hafnia", "design": {"dopant": "V", "codopant": null, "share": 50}, "added_cations_1e14_per_cm2": {"V": 7.26}, "method": "Learned potentials made this structure. NEP89 quenched the two films, and PET-MAD relaxed them, and then, with every mass set to 25 u, melted the middle of the stack at 5000 K, held it at 3200 K for 4.5 ps, cooled it to 1400 K in 9 ps and then to 100 K, and relaxed it. r²SCAN at 500 eV (PAW, Γ point, dipole correction) then relaxed it for up to 12 steps, towards 0.12 eV/Å. Atoms tagged 0 stayed where the potentials put them, and those tagged 2 moved as one body. The undoped stacks' and crystalline oxides' values were calculated beforehand in the DFT code, with the same PAW files. A threshold shift is the vacuum step of a blank, which is the same stack with a layer of HfO₂, less this stack's.", "check_against_measurements": "This method missed its check: for six elements, differences between mean shifts were 0.32 V off, where 0.25 was allowed and predicting no change gives 0.44. That supports a large change's direction, and not its size. The other quantities are unchecked. No measured shift was compared for V.", "limits": "There is no silicon channel, gate metal or fixed charge, and the layer was put at the interface by hand. The potentials have no explicit long-range electrostatics. PET-MAD's energies favour large dipoles more than r²SCAN's do, so it probably exaggerates differences between layers. The slab's free faces can set its gap. The melt's height is fixed by an assumed volume for each oxide, which the added thickness mostly repeats.", "note": "This is one small glass. Its step scatters from glass to glass by 0.6 to 1.2 V, depending on the layer, so only the mean of many is a prediction. A state's shares are as the DFT code divides it among the atoms, and another division would give other shares.", "zero_of_the_shifts": "The blank only adds HfO₂ to HfO₂, which should shift nothing, yet its vacuum step lies 0.26 ± 0.05 V from that of the stack with no layer, for an unknown cause. So the zero of these shifts is unsure by about that much, and those from the blank were mostly more negative than the measured ones.", "threshold_shift_of_all_cells_V": {"mean": -0.254, "standard_error": 0.067, "cells": 125, "mean_from_the_stack_with_no_layer": 0.003}, "r2SCAN": {"vacuum_step_hafnia_less_silica_eV": -0.832, "slab_gap_eV": 1.83, "highest_filled_state_shares": {"Si": 0.0, "O": 0.93, "Hf": 0.07, "V": 0.01}, "lowest_empty_state_shares": {"Si": 0.01, "O": 0.23, "Hf": 0.0, "V": 0.76}, "threshold_shift_V": -0.587, "largest_force_left_eV_per_angstrom": 0.192, "dopants": {"V": {"effective_coordination_number": 3.95, "oxygen_bond_angstrom": 1.72, "share_of_its_oxygens_on_Si": 0.29, "share_of_its_oxygens_on_Hf": 0.43}}, "Si_O_Si_bridges": 44, "oxygens_on_one_Si": 8, "O_O_bonds": 0}, "structure_from_the_learned_potentials": {"cell_angstrom": [10.5, 10.5, 30.0], "elements": "Si O O Si Si Si Si O O Si Si O Si O O O O O O Si O O Si O O O O Si O Si O Si O O O O O O Si O O O Si O Si O Si Si O Si O Si Si O O Si O O O O O O O Si O Si O O O O O O O O O Hf Hf Hf O O O Hf O Hf O Hf O Hf Hf Hf O O O Hf O O Hf Hf O O Hf Hf O O O Hf O O Hf O O Hf O O O O O Hf Hf O O Hf O O Hf O O Hf Hf O O O O O O O O O O O Hf O O O O O O O V O O V O V O O O V O V O V V O O O O O V O O O", "tags": "0001100000110101011101100110010111110111010011111000110111100100101010101212122222122221221121121121212111221112112121221122122221112112112111221111111111111111111111111111", "positions_angstrom": [[0.76, 0.581, 5.901], [4.452, 4.374, 8.067], [8.65, 3.185, 6.79], [1.043, 2.571, 12.496], [9.544, 3.987, 10.56], [4.683, 7.5, 6.6], [5.706, 1.906, 5.994], [0.191, 9.733, 6.608], [2.17, 0.05, 5.249], [8.631, 1.666, 6.201], [5.966, 7.173, 10.516], [4.346, 7.285, 10.334], [9.533, 9.768, 7.75], [7.76, 0.745, 17.915], [4.379, 6.017, 5.988], [0.493, 6.719, 13.127], [1.183, 1.844, 6.826], [1.699, 10.327, 10.929], [0.202, 3.003, 11.166], [7.164, 2.292, 11.766], [5.341, 3.475, 5.729], [5.659, 10.135, 9.344], [5.035, 4.528, 11.643], [3.704, 10.429, 7.504], [3.813, 7.754, 7.956], [4.325, 10.402, 11.646], [6.083, 5.732, 11.283], [9.352, 4.511, 7.394], [2.787, 3.875, 6.09], [10.275, 1.75, 15.109], [4.206, 8.718, 5.61], [7.795, 3.254, 14.526], [10.282, 9.895, 9.18], [5.216, 3.357, 19.077], [9.142, 2.88, 15.304], [6.871, 0.749, 11.353], [7.197, 1.58, 5.451], [6.323, 8.577, 11.286], [3.207, 4.388, 9.136], [2.579, 5.818, 14.833], [8.646, 0.603, 7.444], [3.83, 4.238, 10.604], [1.56, 3.396, 7.038], [2.054, 3.38, 8.583], [3.118, 7.28, 9.289], [1.241, 3.932, 13.357], [9.896, 6.902, 11.95], [3.046, 0.75, 11.058], [1.889, 8.257, 9.509], [7.62, 7.162, 7.749], [9.89, 1.242, 5.208], [4.726, 0.668, 8.534], [5.792, 10.088, 10.98], [2.464, 1.944, 12.005], [8.622, 8.436, 7.746], [0.799, 9.184, 10.217], [6.984, 6.98, 9.25], [3.703, 1.33, 9.654], [0.023, 5.375, 15.47], [9.582, 4.357, 8.99], [0.354, 4.46, 6.759], [10.375, 8.199, 11.121], [4.675, 0.869, 5.274], [4.265, 4.461, 6.443], [8.177, 3.142, 10.825], [3.661, 10.243, 5.878], [2.461, 5.822, 9.137], [8.454, 5.859, 7.165], [9.714, 5.459, 11.234], [5.608, 1.663, 7.611], [5.784, 3.118, 11.752], [6.298, 7.531, 6.862], [1.924, 7.089, 19.801], [6.658, 1.572, 24.79], [7.683, 8.795, 20.722], [5.219, 1.571, 23.264], [6.47, 1.708, 19.258], [10.475, 5.066, 23.26], [6.332, 10.32, 22.977], [9.102, 5.065, 24.728], [3.806, 6.826, 22.785], [10.47, 1.57, 23.261], [7.831, 4.766, 13.943], [5.217, 8.572, 23.27], [3.804, 10.324, 22.782], [7.805, 10.319, 24.362], [9.064, 3.311, 22.777], [3.799, 6.72, 20.583], [7.808, 6.818, 24.362], [7.808, 3.316, 24.36], [3.701, 7.591, 13.357], [2.609, 4.771, 20.411], [3.846, 8.576, 24.742], [8.61, 7.029, 17.366], [7.787, 5.114, 20.652], [9.058, 6.821, 22.777], [1.033, 1.455, 19.608], [8.972, 10.206, 20.739], [1.406, 8.571, 24.789], [10.19, 8.542, 21.103], [2.555, 6.821, 24.366], [8.944, 3.356, 20.61], [6.341, 3.319, 22.969], [10.276, 5.078, 21.147], [6.498, 3.027, 15.474], [3.946, 3.319, 20.67], [1.091, 3.318, 22.969], [6.663, 5.067, 24.79], [0.898, 5.217, 19.46], [4.66, 6.224, 16.053], [4.714, 6.234, 18.747], [2.557, 3.318, 24.363], [7.727, 3.294, 18.959], [1.93, 10.059, 19.845], [1.084, 6.82, 22.976], [4.596, 8.533, 21.16], [1.082, 10.322, 22.976], [8.71, 7.026, 20.64], [2.553, 10.322, 24.366], [9.098, 8.571, 24.732], [7.53, 5.361, 17.178], [3.815, 10.349, 20.605], [3.848, 1.571, 24.738], [3.813, 3.317, 22.781], [6.637, 5.069, 18.904], [6.333, 6.822, 22.978], [1.411, 5.068, 24.789], [10.469, 8.571, 23.262], [5.224, 5.068, 23.265], [0.057, 3.287, 19.303], [4.422, 4.926, 13.097], [9.703, 0.402, 15.846], [9.054, 10.321, 22.775], [5.01, 5.128, 21.153], [5.139, 1.528, 21.093], [6.658, 8.57, 24.792], [2.628, 1.745, 20.797], [4.832, 8.7, 16.526], [1.405, 1.574, 24.791], [10.299, 1.541, 21.186], [1.502, 8.599, 18.472], [1.682, 4.644, 17.575], [3.851, 5.07, 24.734], [9.098, 1.565, 24.735], [2.476, 10.072, 17.112], [2.469, 2.22, 18.248], [7.745, 2.238, 13.27], [7.415, 7.025, 19.007], [4.118, 7.177, 17.315], [6.05, 6.914, 14.073], [4.882, 0.345, 18.919], [4.199, 6.33, 14.149], [10.241, 8.634, 17.476], [7.662, 6.514, 13.983], [7.87, 8.954, 17.004], [4.907, 0.87, 16.502], [2.452, 7.233, 17.14], [2.195, 3.198, 16.92], [0.252, 1.571, 13.553], [1.03, 5.455, 14.231], [1.05, 2.302, 15.963], [4.922, 2.234, 15.437], [4.123, 9.991, 17.414], [8.418, 7.217, 12.56], [9.91, 6.506, 18.912], [7.811, 1.474, 20.708], [4.573, 1.729, 13.992], [3.753, 8.682, 18.748], [8.977, 10.178, 17.311], [3.665, 3.381, 16.017], [8.472, 7.141, 15.266], [10.001, 0.144, 18.926]]}, "structure_after_r2SCAN": {"cell_angstrom": [10.5, 10.5, 30.0], "elements": "Si O O Si Si Si Si O O Si Si O Si O O O O O O Si O O Si O O O O Si O Si O Si O O O O O O Si O O O Si O Si O Si Si O Si O Si Si O O Si O O O O O O O Si O Si O O O O O O O O O Hf Hf Hf O O O Hf O Hf O Hf O Hf Hf Hf O O O Hf O O Hf Hf O O Hf Hf O O O Hf O O Hf O O Hf O O O O O Hf Hf O O Hf O O Hf O O Hf Hf O O O O O O O O O O O Hf O O O O O O O V O O V O V O O O V O V O V V O O O O O V O O O", "tags": "0001100000110101011101100110010111110111010011111000110111100100101010101212122222122221221121121121212111221112112121221122122221112112112111221111111111111111111111111111", "positions_angstrom": [[0.76, 0.581, 5.901], [4.452, 4.374, 8.067], [8.65, 3.185, 6.79], [1.164, 2.622, 12.554], [9.624, 4.02, 10.575], [4.683, 7.5, 6.6], [5.706, 1.906, 5.994], [0.191, 9.733, 6.608], [2.17, 0.05, 5.249], [8.631, 1.666, 6.201], [5.999, 7.191, 10.525], [4.378, 7.318, 10.351], [9.533, 9.768, 7.75], [8.952, 0.135, 18.723], [4.379, 6.017, 5.988], [0.646, 6.662, 13.205], [1.183, 1.844, 6.826], [1.722, 10.404, 10.92], [0.286, 3.064, 11.245], [7.268, 2.305, 11.786], [5.341, 3.475, 5.729], [5.67, 10.14, 9.338], [5.087, 4.534, 11.654], [3.704, 10.429, 7.504], [3.813, 7.754, 7.956], [4.355, 10.406, 11.622], [6.118, 5.744, 11.268], [9.352, 4.511, 7.394], [2.787, 3.875, 6.09], [10.657, 1.668, 15.191], [4.206, 8.718, 5.61], [8.133, 3.133, 14.52], [10.292, 9.865, 9.186], [6.344, 3.181, 19.139], [9.388, 2.633, 15.372], [6.906, 0.788, 11.321], [7.197, 1.58, 5.451], [6.374, 8.598, 11.286], [3.228, 4.369, 9.153], [2.72, 5.814, 14.91], [8.646, 0.603, 7.444], [3.922, 4.175, 10.586], [1.56, 3.396, 7.038], [2.054, 3.38, 8.583], [3.151, 7.283, 9.308], [1.28, 3.965, 13.488], [10.059, 6.904, 12.009], [3.093, 0.791, 11.062], [1.949, 8.286, 9.552], [7.62, 7.162, 7.749], [9.89, 1.242, 5.208], [4.726, 0.668, 8.534], [5.834, 10.11, 10.972], [2.582, 2.014, 12.016], [8.622, 8.436, 7.746], [0.849, 9.222, 10.231], [6.997, 6.986, 9.248], [3.729, 1.358, 9.647], [0.26, 5.63, 15.766], [9.582, 4.357, 8.99], [0.354, 4.46, 6.759], [10.509, 8.229, 11.209], [4.675, 0.869, 5.274], [4.265, 4.461, 6.443], [8.261, 3.169, 10.83], [3.661, 10.243, 5.878], [2.498, 5.815, 9.206], [8.454, 5.859, 7.165], [9.85, 5.51, 11.21], [5.608, 1.663, 7.611], [5.917, 3.178, 11.868], [6.298, 7.531, 6.862], [2.988, 6.936, 20.268], [7.865, 1.483, 24.838], [8.886, 8.623, 20.953], [6.427, 1.482, 23.312], [7.607, 1.517, 19.475], [11.682, 4.978, 23.308], [7.539, 10.231, 23.025], [10.31, 4.976, 24.776], [5.013, 6.738, 22.833], [11.677, 1.482, 23.309], [8.319, 4.66, 13.981], [6.424, 8.484, 23.318], [5.011, 10.235, 22.83], [9.012, 10.231, 24.41], [10.271, 3.222, 22.825], [4.967, 6.735, 20.612], [9.015, 6.73, 24.41], [9.015, 3.227, 24.408], [3.983, 7.658, 13.678], [3.83, 4.609, 20.189], [5.053, 8.487, 24.79], [9.54, 6.749, 17.345], [8.953, 4.962, 20.738], [10.265, 6.732, 22.826], [2.202, 1.334, 19.643], [10.028, 10.164, 20.706], [2.613, 8.482, 24.837], [11.405, 8.435, 20.906], [3.762, 6.732, 24.415], [10.112, 3.227, 20.699], [7.548, 3.23, 23.017], [11.452, 4.996, 21.194], [6.817, 2.984, 15.452], [5.128, 3.267, 20.725], [2.298, 3.23, 23.017], [7.87, 4.978, 24.838], [2.042, 5.134, 19.493], [4.965, 6.008, 16.062], [5.731, 6.134, 18.713], [3.764, 3.23, 24.411], [8.833, 3.079, 19.087], [3.016, 9.964, 20.312], [2.291, 6.732, 23.024], [5.9, 8.453, 21.238], [2.289, 10.233, 23.024], [9.851, 6.882, 20.692], [3.76, 10.233, 24.414], [10.305, 8.482, 24.781], [8.488, 5.09, 17.324], [4.973, 10.201, 20.689], [5.055, 1.482, 24.786], [5.02, 3.228, 22.829], [7.686, 4.874, 19.093], [7.54, 6.733, 23.027], [2.618, 4.979, 24.837], [11.676, 8.483, 23.31], [6.431, 4.979, 23.314], [1.196, 3.186, 19.398], [4.388, 4.967, 13.049], [10.374, 0.286, 15.994], [10.261, 10.233, 22.823], [6.213, 5.094, 21.142], [6.316, 1.39, 21.157], [7.865, 8.481, 24.84], [3.864, 1.71, 20.651], [5.449, 8.469, 16.679], [2.612, 1.485, 24.839], [11.453, 1.422, 21.218], [2.228, 8.504, 19.142], [2.454, 4.566, 17.474], [5.059, 4.981, 24.782], [10.305, 1.477, 24.783], [3.256, 9.948, 17.607], [3.231, 2.063, 17.972], [7.996, 2.179, 13.226], [8.515, 6.852, 19.084], [4.795, 6.973, 17.442], [6.264, 6.601, 14.005], [5.916, 0.217, 18.914], [4.423, 6.267, 14.261], [11.135, 8.489, 17.541], [7.908, 6.375, 14.052], [8.784, 8.777, 17.054], [5.391, 0.632, 16.44], [3.139, 7.077, 17.666], [2.746, 3.096, 16.768], [0.515, 1.521, 13.599], [1.172, 5.485, 14.402], [1.367, 2.411, 15.96], [5.366, 1.978, 15.34], [4.909, 9.84, 17.625], [8.61, 7.218, 12.676], [11.046, 6.451, 18.941], [8.928, 1.434, 20.993], [5.228, 1.389, 13.887], [4.64, 8.527, 19.081], [10.0, 9.816, 17.452], [4.046, 3.149, 15.612], [8.53, 6.997, 15.42], [11.364, -0.132, 19.014]]}, "run_times": ["melt and quench of 2 cells with the learned potential PET-MAD, 64 runs (172 atoms): 2,081 to 5,936 s each on 4 vCPUs (AMD EPYC, Intel Xeon).", "r²SCAN relaxation, 128 runs (172 atoms): 104 to 733 s each on 16 vCPUs (AMD EPYC, Intel Xeon).", "HSE06 single point, 4 runs (172 atoms): 557 to 805 s each on 16 vCPUs (AMD EPYC)."]}